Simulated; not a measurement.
{"formula": "C11H11N3", "space_group": "C2", "property": "effective masses", "method": {"name": "r²SCAN+rVV10 without spin–orbit coupling or phonons, as the bare bands' conductivity masses, averaged over each edge's carriers at 300 K", "program": "The DFT code and BoltzTraP2 26.3.1"}, "notes": ["A carrier's mass is the harmonic mean over directions.", "The distance to the next band is the least at one k-point, among the states within 0.1 eV of the edge.", "Values are capped at 50 mₑ. A heavier mass is only rough, and the interpolation's noise can make it far too light.", "Coordinates of k are in the reciprocal axes of the conventional cell.", "The remaining notes are on the crystal's structure and ground state.", "In a crystal of molecules, the gap in r²SCAN+rVV10 was typically 35 to 45% narrower than by G₀W₀ in our tests."], "structure": {"cell": {"a": 17.85, "b": 5.444, "c": 11.28, "beta": 124.52}, "sites": [["C", "4c", 0.0813, 0, 0.4228], ["C", "4c", 0.0841, 0.0491, 0.3035], ["C", "4c", 0.0892, 0.4671, 0.7887], ["C", "4c", 0.1202, 0.1626, 0.5376], ["C", "4c", 0.1283, 0.2648, 0.3019], ["C", "4c", 0.1423, 0.6776, 0.831], ["C", "4c", 0.1478, 0.5253, 0.0217], ["C", "4c", 0.1612, 0.484, 0.1572], ["C", "4c", 0.1628, 0.3764, 0.5363], ["C", "4c", 0.167, 0.4255, 0.4193], ["C", "4c", 0.1792, 0.7152, 0.9777], ["H", "4c", 0.0241, 0.7307, 0.1939], ["H", "4c", 0.0479, 0.8341, 0.4235], ["H", "4c", 0.0617, 0.9238, 0.1179], ["H", "4c", 0.0477, 0.3787, 0.6851], ["H", "4c", 0.0626, 0.222, 0.9071], ["H", "4c", 0.1172, 0.1224, 0.6289], ["H", "4c", 0.1527, 0.7902, 0.7628], ["H", "4c", 0.1932, 0.5036, 0.6261], ["H", "4c", 0.2029, 0.6205, 0.2405], ["H", "4c", 0.2004, 0.592, 0.4196], ["H", "4c", 0.2228, 0.8637, 0.045], ["N", "4c", 0.0396, 0.9034, 0.1824], ["N", "4c", 0.0932, 0.3772, 0.9045], ["N", "4c", 0.1238, 0.2989, 0.1758]], "relaxed_in": "r²SCAN+rVV10", "starting_structure": "a measured one from the Crystallography Open Database"}, "values": {"electron_mass_mₑ": 4.4, "electron_masses_by_direction_mₑ": {"at 4° from the normal to the ab plane": 2.3, "at 4° from a": 6.0, "along b": 13}, "electron_density_of_states_mass_mₑ": 4.4, "effective_density_of_conduction_states_at_300_K_per_cm3": 2.3e+20, "conduction_bottom_at": "zone-boundary point k = (1, 0, 0)", "distance_to_the_next_conduction_band_eV": 0.11, "hole_mass_mₑ": 10, "hole_masses_by_direction_mₑ": {"along b": 4.7, "at 6° from the normal to the ab plane": 14, "at 6° from a": "over 50"}, "hole_density_of_states_mass_mₑ": 9.8, "effective_density_of_valence_states_at_300_K_per_cm3": 7.8e+20, "valence_top_at": "Γ", "distance_to_the_next_valence_band_eV": 0.01}, "ground_state": {"method": "r²SCAN+rVV10", "program": "dft", "energy_above_hull_meV_per_atom": 181, "magnetic_order": "none"}, "notes_on_the_results": {"notes": ["Holes, whose edge lies at Γ: 4.68 mₑ along b, 14.5 at 6° from the normal to the ab plane and 58 at 6° from a, with a harmonic mean of 9.99. Their density-of-states mass, with all bands and valleys, is 9.85 mₑ. At the edge's own wavevector, the next band lies 0.19 eV lower. Among the states within 0.1 eV of the edge, that vertical distance falls to about 0.01 eV."], "on_the_method": {"known_error": "We have no test on crystals of molecules or on bands as narrow as its electrons' and holes', whose masses depend strongly on the functional, and whose real carriers often hop as small polarons."}}, "run_times": {"this_property": ["r²SCAN+rVV10 single point with band energies, 5 runs (50 atoms, 24 k-points): from 15 s (bands at 40 k-points) to 2.0 min (bands at 283 k-points) on 16 vCPUs, summing to 6.1 min.", "BoltzTraP2, band interpolation and Boltzmann transport (50 atoms, 4 bands, 460 irreducible k-points): 5 s on 4 vCPUs (AMD EPYC).", "Together these used 98 vCPU-minutes."]}}